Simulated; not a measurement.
{"formula": "Sc2S3", "space_group": "Fddd", "property": "point defect", "of": {"defect": "Zr on Sc's site", "site": ["Sc", "16g", 0.125, 0.125, 0.0414]}, "method": {"name": "r²SCAN supercell at one k-point, searched from several starting structures in PBEsol, corrected for its size, and set against HSE06's band edges", "program": "VASP 6.6.1, with our DFT code for the band edges and the permittivity, and pydefect 0.10.1 for the correction", "known_error": "Twenty donors' levels were 0.15 eV from measured ones on average, but the seven deeper than 0.1 eV were 0.4 off and the worst 1.4; formation energies were 0.5 eV off for Schottky and Frenkel pairs, nearly all in halides, and a like calculation of neutral oxygen vacancies was 0.8 eV off."}, "notes": ["Only the nearest neighbours are listed, so longer bonds may be left out.", "The remaining notes are on the crystal's structure and ground state.", "The gap in r²SCAN is typically 20 to 30% too narrow, by our tests."], "caution": "Some of these results are doubtful; see the notes after them.", "structure": {"origin_choice": 2, "cell": {"a": 7.414, "b": 10.418, "c": 22.121}, "sites": [["Sc", "16g", 0.125, 0.125, 0.0414], ["Sc", "16g", 0.125, 0.125, 0.3775], ["S", "16e", 0.3654, 0.125, 0.125], ["S", "32h", 0.1166, 0.3702, 0.2056]], "relaxed_in": "r²SCAN", "starting_structure": "a calculated one from the Materials Project"}, "values": {"host_band_gap_eV": 1.99, "stable_charges": [1, 0], "further_charges_may_be_stable": true, "transition_levels": [{"charges": "+1/0", "above_valence_band_eV": 1.97, "below_conduction_band_eV": 0.02, "kind": "shallow donor"}], "formation_energy_with_fermi_level_at_valence_band_top_eV": {"+1": -1.64, "0": 0.33}, "formation_energy_with_fermi_level_in_mid_gap_eV": -0.65, "growth_for_these_energies": {"favours_the_defect": "most", "chemical_potentials_from_elements_at_0_K_eV": {"Zr": -2.34, "Sc": -3.17}, "in_equilibrium_with": ["solid Zr₂S₃ (structure by analogy)"]}}, "ground_state": {"method": "r²SCAN", "program": "our DFT code", "energy_above_hull_meV_per_atom": 0, "magnetic_order": "none"}, "notes_on_the_results": {"notes": ["Charges from +1 to −1 were calculated, in a supercell of 60 atoms whose images lie 10.4 Å apart. There, at one mean-value k-point, away from Γ, VASP relaxed ten defect structures with PBEsol, and then, with r²SCAN, the best at each charge that the defect held. A relaxation stops, often at its first step in the second functional, once it is predicted to gain under 4 meV more in the first or 8 meV in the second, and that gain is counted. One that runs out of steps may have up to 50 meV left. The size correction (after Kumagai and Oba) uses a static permittivity of 19 to 20 by axis. Of two sites it is on the one that is lowest at a charge of +1, by 0.04 eV in PBEsol. Its other charges were started only there, and on another site its levels may differ.", "Aligned by the mean electrostatic potential, HSE06's valence-band top lies 0.31 eV below r²SCAN's, and its conduction-band bottom 0.29 eV above r²SCAN's, whose gap is 1.39 eV with the supercell's settings. Unless it is said below, a deep level stays put while those edges move, so its depth changes by that edge's shift.", "The level (+1/0) is shallow: no deeper state of its electron was found by a search that began in PBEsol, and a hydrogen-like model with a calculated band mass of 0.57 free-electron masses binds it by roughly 0.02 eV.", "At a charge of +1, it has 6 S at 2.57 Å, where Sc had 6 S at 2.56 to 2.61 Å.", "Where Zr has a partly filled d or f shell, its levels are less sure, since r²SCAN misplaces such a shell. At a charge of −1 the extra electrons spread widely from each of the search's usual starting structures that settled in PBEsol, whose conduction band lies too low. So four distorted starting structures were relaxed again at a k-point where that band lies 0.24 eV higher. None gave a settled structure with those electrons localised in the gap. A DX centre isn't ruled out.", "With the Fermi level at the valence-band top, the formation energy is 2.70 eV at a charge of −1. By these runs that charge is never stable, and in a larger cell the defect may not keep it.", "With the Fermi level less than 1.64 eV above the valence-band top its energy is below zero, so it would form until it had pushed the Fermi level back."]}, "run_times": {"this_property": ["Our DFT code, r²SCAN single point (20 atoms, 24 k-points): 10 s on 4 vCPUs (AMD EPYC).", "Our DFT code, HSE06 single point (20 atoms, 48 k-points): 1.7 min on 32 vCPUs (AMD EPYC).", "Our DFT code, r²SCAN single point with band energies (20 atoms, 63 k-points, bands at 4 k-points): 13 s on 4 vCPUs (AMD EPYC).", "Our DFT code, r²SCAN DFPT Γ-point phonons, permittivity and Born charges with their ground state (20 atoms, 48 k-points, further k-points of its own for the field's response): 70 s on 16 vCPUs (AMD EPYC).", "pydefect, finite-size charge corrections, 10 runs: 2 s each on 4 vCPUs (AMD EPYC), summing to 20 s.", "Its runs, timed or not, include those on the perfect crystal, and any on an element, but not those behind its hull of competing phases."]}}